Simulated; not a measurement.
{"formula": "SrZnHf2N4", "space_group": "Cmcm", "property": "band gap under pressure", "method": {"name": "r²SCAN, from cells of slightly less and more volume with the shape and atoms relaxed, at 0 K", "program": "dft", "known_error": "In our tests of r²SCAN on nine mostly stiff crystals without moments, the gap's dE/d ln V was on average 1.0 eV from the measured one and its dE/dP 7 meV per GPa, though a soft crystal's error per GPa can be many times that."}, "notes": ["The slopes leave out spin–orbit coupling, which can change them."], "values": {"gap_slope_with_pressure_meV_per_GPa": -15.6, "gap_slope_with_log_volume_eV": 2.69, "least_direct_gap_slope_with_log_volume_eV": 2.54, "hydrostatic_bulk_modulus_GPa": 173}, "structure": {"cell": {"a": 3.307, "b": 11.067, "c": 11.354}, "sites": [["Sr", "4c", 0, 0.1017, 0.25], ["Zn", "4c", 0, 0.834, 0.25], ["Hf", "8f", 0, 0.3661, 0.0506], ["N", "4a", 0, 0, 0], ["N", "4c", 0, 0.4301, 0.25], ["N", "8f", 0, 0.2585, 0.6022]], "relaxed_in": "r²SCAN", "starting_structure": "a calculated one from the Alexandria database"}, "ground_state": {"method": "r²SCAN", "program": "dft", "energy_above_hull_meV_per_atom": 0, "band_gap_eV": 0.99, "band_gap_with_spin_orbit_eV": 0.99, "magnetic_order": "none"}, "notes_on_the_results": {"notes": ["With 2% less and more volume (steps of 0.02 in ln V), and the shape and atoms relaxed, the pressure changes by +3.61 and −3.29 GPa, which is a bulk modulus of 173 GPa. Each 1% of volume changes a by 0.30%, b by 0.33% and c by 0.37%.", "The r²SCAN gap changes by −53 meV when squeezed and by +54 meV when stretched, so dE/d ln V is 2.69 eV and dE/dP is −15.6 meV per GPa.", "The least direct gap changes by −51 meV when squeezed and by +51 meV when stretched, so its dE/d ln V is 2.54 eV and its dE/dP is −14.7 meV per GPa.", "The remaining notes are on the crystal's structure and ground state.", "At its size, the gap in r²SCAN is typically 20 to 40% too narrow, by our tests, and can be under half the real one."]}, "run_times": {"this_property": ["r²SCAN relaxation in a fixed cell, 6 runs (16 atoms, 192 k-points): from 10 s (1 step) to 23 s (4 steps) on 16 vCPUs (Intel Xeon), summing to 1.7 min.", "r²SCAN single point with band energies, 3 runs (16 atoms, bands at 29 k-points): from 13 s (48 k-points) to 34 s (180 k-points) on 4 vCPUs (Intel Xeon), summing to 67 s.", "Together these used 32 vCPU-minutes."]}}